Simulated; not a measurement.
{"formula": "Sc4RhGa3", "space_group": "P4/mmm", "property": "optical response and colour of a metal", "method": {"name": "r²SCAN", "program": "dft", "known_error": "In our tests on 21 metals, its reflectance near 633 nm missed the measured one by 4 percentage points in the median, but by 19 to 28 in copper, TiN and AuAl₂, and in an earlier test by 38 in VN."}, "notes": ["The spectrum is that of independent particles, without local fields or spin–orbit coupling. The free electrons' damping isn't calculated, but taken as 0.1 eV. The transitions between bands are smeared by 0.1 eV, and their lifetimes, which would smooth peaks and dips, are left out.", "A reflectance is a flat surface's at normal incidence, and the colour is that of its mirror reflection in daylight. They and ε are means over polarisations. The film is free-standing and has that mean ε, and the sunlight is AM1.5G. The sphere is far smaller than the wavelength, and a value for a range is a mean over photon energy.", "The lowest plasmon is taken as the first energy at which ε₁ rises through zero with an ε₂ under 2, or under 5 if that zero is sharp. The strongest peak of energy loss can lie far higher. Over 8 eV ε₁ often grazes zero, so the plasmon can be many eV wide, and another zero could have counted. Its energy hasn't been tested against measurement."], "values": {"unscreened_plasma_energy_of_free_electrons_eV": 3.54, "least_unscreened_plasma_energy_over_polarisations_eV": 2.98, "polarisation_of_plasmon_and_onset": "across c", "lowest_plasmon_eV": 14.25, "interband_onset_eV": null, "reflectance_percent": {"450 nm": 53, "550 nm": 54, "633 nm": 57, "650 nm": 57}, "permittivity_at_633_nm": {"ε1": -0.8, "ε2": 23}, "interband_ε2": {"0.5 eV": 18, "0.75 eV": 21, "1 eV": 31, "1.25 eV": 41, "1.5 eV": 35, "2 eV": 22, "3 eV": 13, "5 eV": 9.5}, "plasmonic_quality_−ε1/ε2_at_633_nm": 0.03, "colour_CIELAB": {"L*": 79, "a*": 0, "b*": 2, "C*": 2}, "sunlight_absorbed_by_an_opaque_piece_percent": 43, "daylight_through_a_10_nm_film_percent": 21, "width_of_hyperbolic_range_eV": 0.0, "absorption_of_a_small_sphere_in_water_um2_per_um3": {"400 to 700 nm": 15, "700 to 1350 nm": 3.7}, "mean_interband_ε2_from_800_to_2500_nm": 30}, "structure": {"cell": {"a": 3.31, "c": 13.241}, "sites": [["Sc", "2g", 0, 0, 0.1164], ["Sc", "2g", 0, 0, 0.3712], ["Rh", "1c", 0.5, 0.5, 0], ["Ga", "1d", 0.5, 0.5, 0.5], ["Ga", "2h", 0.5, 0.5, 0.2423]], "relaxed_in": "r²SCAN", "starting_structure": "a calculated one from the Alexandria database"}, "ground_state": {"method": "r²SCAN", "program": "dft", "energy_above_hull_meV_per_atom": 32, "magnetic_order": "none"}, "notes_on_the_results": {"notes": ["The free electrons' plasma energy is 3.54 eV (3.8 across c and 3.0 along c). The plasmon is given for light polarised across c, where the crystal conducts best. That polarisation's ε₁ first rises through zero at 0.62 eV, but with an ε₂ of 22 that is too damped to count as a plasmon. The lowest zero that is sharp, or has little loss, is the plasmon at 14.25 eV.", "Up to 8 eV, the mean ε₂ of the transitions between bands has a local peak of 43 at 1.3 eV. For light polarised across c, the ε₂ of the transitions between bands is already over 1 at 0.3 eV, the lowest energy that is looked at, so no onset is given. A clear window, in which it stays under 1 just above the plasmon, is looked for only where the plasmon lies under 5 eV.", "At 633 nm, by axis, ε is 0.42 + 23i across c and −3.2 + 22i along c. Depending on the polarisation, it reflects 56% across c and 58% along c, a contrast of 3 points by the unrounded values.", "The absorption of a small sphere of it in water has no strong, clear peak between 0.5 and 5 eV, but rises to 56 μm² per μm³ by 5 eV. The sphere's plasmon needs ε₁ near −3.5 and a small ε₂.", "From 1.76 eV to 2.19 eV, ε₁ is negative for one polarisation and positive for another, and that is the widest of several such stretches. But to count as hyperbolic it has to be larger in size than ε₂ in both, and no such range is 0.05 eV wide. Within that stretch it comes nearest at 2.00 eV, where ε is 0.46 + 23i across c and −3.2 + 22i along c."]}, "run_times": {"this_property": ["r²SCAN single point with independent-particle optics (8 atoms, 392 k-points, 121 bands, k·p interpolation between the k-points): 80 s on 4 vCPUs (AMD EPYC)."]}}